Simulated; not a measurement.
{"reaction": "Sc(vinyl)Cl2 → ScCl2 + vinyl", "what": "Loss of vinyl from dichloro(vinyl)scandium as a radical, in the gas", "ligands": {"vinyl": "vinyl"}, "about": "Each species is calculated as one uncharged molecule in vacuum, in its lowest form found, whatever its form in a real solid, liquid or vapour. Molecules are chosen to fill series, and some have never been made.", "series": ["Loss of vinyl from M(vinyl)Cl2 as a radical, in the gas", "Loss of X from ScCl2X as a radical, in the gas", "Loss of vinyl from Sc(vinyl)Z2 as a radical, in the gas"], "method": {"program": "The DFT code, in Gaussian basis sets, with all electrons and scalar relativity (X2C).", "structures": "Shapes, conformers and spins were searched with the learned potential OrbMol-v2. The lowest few of each spin were then relaxed in PBE0-D3(BJ), which also gave the harmonic vibrations. That used x2c-TZVPPall on C and H, and the energies' basis on other atoms.", "energies": "Single points on those structures, each with a search for lower electronic states, in x2c-TZVPPall (quadruple zeta from K on) with added diffuse functions, and with no counterpoise correction. Open shells are unrestricted, and so is a singlet where that lowers it. Each species has the spin that is lowest in ωB97M-V, which is the main method. ωB97M(2) is a double hybrid. Its second-order term can fail badly for a partly filled d shell, above all in the first row.", "CCSD(T)": "On restricted Hartree–Fock orbitals, in x2c-TZVPPall, plus MP2's change on going to x2c-QZVPPall with added diffuse functions. Hf to Hg instead have cc-pwCVTZ-PP and cc-pwCVQZ-PP, with core potentials. The valence is correlated, with any shells just under it, and the rest is frozen. It isn't extrapolated to a complete basis.", "thermal_terms": "An ideal gas at 1 bar, of rigid rotors with PBE0-D3(BJ)'s unscaled harmonic vibrations. The entropy of modes under about 100 cm⁻¹ is damped by Grimme's formula. Only one conformer counts, so entropies and free energies of floppy molecules are rough. All the methods share these terms, and the spin–orbit shift.", "charges_and_bond_orders": "Intrinsic charges and spin populations come from the DFT code's own form of intrinsic atomic orbitals, and bond orders are Wiberg–Mayer indices in similar orbitals.", "spin_orbit_coupling": "Only degenerate radicals' first-order lowering is counted, from their PBE0 orbitals, or for a free atom from the DFT code's built-in PBE atom."}, "check_against_measurements": "This reaction counts as unchecked, as the check had too few cases like it. On 30 measured transition metals' bond enthalpies (nearly all to F, Cl or methyl, and none of them to Zr or Hf), ωB97M-V is off by a mean of 18 kJ/mol (4.8%), and passes the marks that were set beforehand.", "check_of_the_search": "Of 139 random reactions that were searched again, with 2.5 times the effort and other random starts, 0 of 263 species and 2 of 32 saddles came out over 4 kJ/mol lower. The largest fall in a barrier was 41 kJ/mol (13%). The reaction enthalpies moved by a mean of 0.1 kJ/mol (0.04%). That leaves out 1 whose repeat hadn't ended.", "products_less_reactants": {"enthalpy_at_298_K_kJ_per_mol": {"ωB97M-V": 335.8, "PBE0-D3(BJ)": 329.2, "r²SCAN-D4": 325.6, "ωB97M(2)": 343.2, "CCSD(T)": 351.2}, "agreement": "The 5 values agree on its sign. They span 26 kJ/mol, or 8% of ωB97M-V's.", "its_parts_kJ_per_mol": {"ωB97M-V electronic energy": 344.6, "spin–orbit shift": 0.0, "PBE0-D3(BJ) zero-point energy": -10.5, "heating to 298 K": 1.7}, "PBE0-D3(BJ)_entropy_at_298_K_J_per_mol_K": 162, "ωB97M-V_Gibbs_energy_at_1_bar_kJ_per_mol": {"298 K": 287, "500 K": 253, "700 K": 219}, "D3(BJ)_dispersion's_part_of_PBE0's_value_kJ_per_mol": 8.7}, "the_broken_bond_in_PBE0-D3(BJ)": {"ligand": "vinyl", "distances_Å": {"Sc–C": 2.097}, "bond_order": 0.76, "relaxed_force_constant_N_per_m": 223, "ligand's_intrinsic_charge_e": -0.34, "ligand's_Bader_charge_e": -0.54, "electronic_energy_to_part_the_unrelaxed_fragments_kJ_per_mol": 364, "their_relaxation_afterwards_kJ_per_mol": {"the rest": -2, "the ligand": -24}}, "ceilings_on_the_rate": {"method": "A rough ceiling, as no path was searched: the equilibrium constant, times the rate at which the two products would rejoin if every collision of hard spheres 5 Å across did so, and at most kT/h. A barrier to rejoining, a change of spin or the need to line up makes the real rate lower, perhaps by powers of ten. It's the forward rate alone, in the high-pressure limit, so a small molecule at a reactor's pressure can be far slower, and a surface far faster. The rates aren't checked against measurements, and an error of 10 kJ/mol changes one 8-fold at 300 °C. The methods share their entropies, whose error can be tenfold too, and isn't in the spread.", "200 °C": {"log10_of_the_rate_per_s": {"ωB97M-V": -18.5, "PBE0-D3(BJ)": -17.8, "r²SCAN-D4": -17.4, "ωB97M(2)": -19.3, "CCSD(T)": -20.2}, "spread_across_methods_in_powers_of_ten": 2.8, "in_ωB97M-V": {"set_by": "the products' parting", "ΔH_kJ_per_mol": 334, "log10_of_the_prefactor_of_exp(−ΔH/RT)_per_s": 18.4}}, "300 °C": {"log10_of_the_rate_per_s": {"ωB97M-V": -12.1, "PBE0-D3(BJ)": -11.5, "r²SCAN-D4": -11.1, "ωB97M(2)": -12.7, "CCSD(T)": -13.5}, "spread_across_methods_in_powers_of_ten": 2.3, "in_ωB97M-V": {"set_by": "the products' parting", "ΔH_kJ_per_mol": 333, "log10_of_the_prefactor_of_exp(−ΔH/RT)_per_s": 18.3}}, "400 °C": {"log10_of_the_rate_per_s": {"ωB97M-V": -7.5, "PBE0-D3(BJ)": -7.0, "r²SCAN-D4": -6.7, "ωB97M(2)": -8.1, "CCSD(T)": -8.7}, "spread_across_methods_in_powers_of_ten": 2.0, "in_ωB97M-V": {"set_by": "the products' parting", "ΔH_kJ_per_mol": 332, "log10_of_the_prefactor_of_exp(−ΔH/RT)_per_s": 18.2}}}, "species": [{"species": "Sc(vinyl)Cl2", "name": "dichloro(vinyl)scandium", "formula": "C2H3Cl2Sc", "spin": "singlet", "starts_relaxed": {"by the learned potential": 32, "by DFT, until clearly higher": 3}, "in_PBE0-D3(BJ)": {"bonds_to_the_centre": [{"ligand": "vinyl", "count": 1, "distances_Å": {"Sc–C": 2.097}, "bond_order": 0.76, "relaxed_force_constant_N_per_m": 223, "ligand's_intrinsic_charge_e": -0.34}, {"ligand": "Cl", "count": 2, "distances_Å": {"Sc–Cl": 2.295}, "bond_order": 0.88, "relaxed_force_constant_N_per_m": 199, "ligand's_intrinsic_charge_e": -0.48}], "angles_degrees": {"C–Sc–Cl": [118], "Cl–Sc–Cl": [123]}, "centre's_charge_e": {"intrinsic": 1.29, "Bader": 1.95}, "dipole_moment_D": 3.32, "highest_filled_level_eV": -8.19, "orbital_gap_eV": 5.81, "zero_point_energy_kJ_per_mol": 111.9, "entropy_at_298_K_J_per_mol_K": 371, "strongest_harmonic_infrared_bands_[cm⁻¹,km/mol]": [[390, 75], [470, 192], [596, 98], [915, 51], [2824, 63]], "atoms_Å": "Sc 0.000 0.000 0.000; C -2.198 -0.692 -0.755; C -1.985 -0.422 0.529; H -3.118 -1.007 -1.242; H -1.391 -0.617 -1.527; H -2.804 -0.512 1.235; Cl 1.552 -1.680 0.188; Cl 0.554 2.180 -0.455"}}, {"species": "ScCl2", "name": "scandium dichloride", "formula": "Cl2Sc", "spin": "doublet", "⟨S²⟩_in_ωB97M-V": 0.751, "starts_relaxed": {"by the learned potential": 8, "by DFT, until clearly higher": 3}, "in_PBE0-D3(BJ)": {"bonds_to_the_centre": [{"ligand": "Cl", "count": 2, "distances_Å": {"Sc–Cl": 2.284}, "bond_order": 0.89, "relaxed_force_constant_N_per_m": 189, "ligand's_intrinsic_charge_e": -0.49}], "angles_degrees": {"Cl–Sc–Cl": [135]}, "centre's_charge_e": {"intrinsic": 0.98, "Bader": 1.46}, "centre's_intrinsic_spin_population": 1.03, "dipole_moment_D": 3.52, "highest_filled_level_eV": -5.46, "orbital_gap_eV": 2.85, "zero_point_energy_kJ_per_mol": 5.2, "entropy_at_298_K_J_per_mol_K": 300, "strongest_harmonic_infrared_bands_[cm⁻¹,km/mol]": [[350, 75], [462, 177]], "atoms_Å": "Sc 0.000 0.000 0.000; Cl 2.242 -0.283 -0.335; Cl -1.872 -0.150 -1.300"}}, {"species": "vinyl", "name": "vinyl radical", "formula": "C2H3", "smiles": "[CH]=C", "spin": "doublet", "⟨S²⟩_in_ωB97M-V": 0.762}], "run_times": ["search over shapes, conformers and spins, with the learned potential OrbMol-v2, 3 runs (3 to 8 atoms): 13 to 63 s each on 4 vCPUs (AMD EPYC).", "PBE0-D3(BJ) relaxations and vibrations, in the DFT code, 3 runs (3 to 8 atoms): 19 to 383 s each on 4 vCPUs (AMD EPYC).", "single points in four functionals, with PBE0's charges and bond orders, in the DFT code, 3 runs (3 to 8 atoms): 16 to 111 s each on 4 vCPUs (AMD EPYC).", "CCSD(T) in a triple-zeta basis, and MP2 in a quadruple-zeta one, in the DFT code (8 atoms): 32 s on 8 vCPUs (AMD EPYC).", "CCSD(T) in a triple-zeta basis, and MP2 in a quadruple-zeta one, in the DFT code, 2 runs (3 to 5 atoms): 8 to 61 s each on 4 vCPUs (AMD EPYC).", "PBE0-D3(BJ) single points of the two unrelaxed fragments, in the DFT code (3 atoms): 13 s on 4 vCPUs (AMD EPYC)."]}